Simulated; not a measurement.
{"formula": "Cu3NbTeSe3", "space_group": "R3m", "property": "effective masses", "method": {"name": "r²SCAN without spin–orbit coupling or phonons, as the bare bands' conductivity masses, averaged over each edge's carriers at 300 K", "program": "The DFT code and BoltzTraP2 26.3.1", "known_error": "In our tests against HSE06 with spin–orbit coupling, r²SCAN's mean masses were 8% off for the electrons of 12 semiconductors and 13% off for the holes of nine, which were mostly too light."}, "notes": ["A carrier's mass is the harmonic mean over directions.", "The distance to the next band is the least at one k-point, among the states within 0.1 eV of the edge.", "Spin–orbit coupling on its heavy atoms can change the masses markedly.", "Spin–orbit coupling splits a degenerate valence top, and can make the holes' density-of-states mass lighter.", "Coordinates of k are in the reciprocal axes of the conventional cell.", "The remaining notes are on the crystal's structure and ground state.", "r²SCAN puts Cu's and Ag's filled d levels too high, so such a compound's gap is typically 0.6 to 1.1 eV too narrow, and can close."], "structure": {"cell": {"a": 8.19, "c": 9.767}, "sites": [["Cu", "9b", 0.165, 0.835, 0], ["Nb", "3a", 0, 0, 0.1674], ["Te", "3a", 0, 0, 0.4388], ["Se", "9b", 0.1711, 0.8289, 0.7498]], "relaxed_in": "r²SCAN", "starting_structure": "a calculated one from the Open Quantum Materials Database"}, "values": {"electron_mass_mₑ": 1.1, "electron_masses_by_direction_mₑ": {"in the ab plane": 1.1, "along c": 1.0}, "electron_density_of_states_mass_mₑ": 2.4, "effective_density_of_conduction_states_at_300_K_per_cm3": 9.6e+19, "conduction_bottom_at": "zone-boundary point k = (0.5, 0, 0.5)", "distance_to_the_next_conduction_band_eV": 0.46, "hole_mass_mₑ": 0.7, "hole_masses_by_direction_mₑ": {"in the ab plane": 0.77, "along c": 0.6}, "hole_density_of_states_mass_mₑ": 1.1, "effective_density_of_valence_states_at_300_K_per_cm3": 2.7e+19, "valence_top_at": "zone-boundary point k = (0, 1, 0.5)", "distance_to_the_next_valence_band_eV": 0.0}, "ground_state": {"method": "r²SCAN", "program": "dft", "energy_above_hull_meV_per_atom": 0, "magnetic_order": "none"}, "notes_on_the_results": {"notes": ["Two bands meet at the valence top."]}, "run_times": {"this_property": ["r²SCAN single point with band energies, 2 runs (8 atoms, 54 k-points): 10 s (bands at 22 k-points) and 14 s (bands at 38 k-points) on 4 vCPUs (AMD EPYC).", "r²SCAN single point with band energies, 4 runs (8 atoms, 54 k-points): from 13 s (bands at 260 k-points) to 19 s (bands at 320 k-points) on 16 vCPUs (AMD EPYC), summing to 62 s.", "BoltzTraP2, band interpolation and Boltzmann transport (8 atoms, 6 bands, 504 irreducible k-points): 21 s on 4 vCPUs (AMD EPYC).", "Together these used 20 vCPU-minutes."]}}